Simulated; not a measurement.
{"formula": "Pd4Se", "space_group": "P-42_1c", "property": "lattice thermal conductivity", "of": {"temperature_K": 300}, "method": {"name": "the phonons' Boltzmann equation with three-phonon, four-phonon and isotope scattering but none by electrons, and wave-like tunnelling between branches, on forces from r²SCAN", "program": "The DFT code, phono3py 4.13 and FourPhonon 1.3, with our own scripts for the force constants", "known_error": "In our test on six metals, against the lattice's part in published calculations that have the electrons' scattering, three came within 15% and three were about 2 to 4 times too high, and four carbides and nitrides that we checked for their high values were 4 to 9 times too high."}, "notes": ["The conductivity is a mean over directions, for the perfect lattice as it is at 0 K, whether or not that survives to this temperature.", "The force constants were fitted to the forces in 128 randomly displaced supercells, without the long-range forces of Born charges, which need a gap.", "In r²SCAN the crystal has no gap, or one of under 0.1 eV. Heat that electrons carry, which is most of a good metal's, is left out, and so is their scattering of phonons. In our test, InAs, InSb and black phosphorus, whose calculated gaps are under 0.1 eV, came within 13% of their measured conductivities. Cu, TiC and θ-TaN came within 15% of the lattice's part in published calculations that have that scattering, but W was 4 times as high. Al was about 2 to 3.5 times as high as published even without it. TiN, HfN, TaC and NbC, which were checked for their high values, were 4 to 9 times as high as published lattice parts.", "The strongest bonds set the cubic forces' share, which says little of a loosely held atom.", "The carriers' medians are weighted by the heat that each mode carries, and that of the free path needn't be the product of the other two. These medians follow whichever modes still carry the heat, so more scattering can raise them.", "Branches are counted from the lowest at each wavevector.", "The phonons' mesh has 1,089 wavevectors, and a listed mode's share of the heat is that of all its equivalent wavevectors together. The modes nearest Γ also stand for the longer waves that the mesh misses, so their shares, and those of the lowest frequencies, depend on the mesh.", "Tunnelling between branches is in the conductivity, and is left out of the shares of the heat and of the medians.", "The grains' walls are taken to scatter every phonon. The values by axis within one grain have the bulk crystal's tunnelling.", "The heat capacity and the diffusivity too are the vibrations' alone.", "The supercells' electrons are smeared by 0.2 eV, which weakens any anomaly that comes from the Fermi surface.", "Wavevectors q are in the reciprocal axes of the conventional cell."], "caution": "Some of these results are doubtful; see the notes after them.", "structure": {"cell": {"a": 5.272, "c": 5.691}, "sites": [["Pd", "8e", 0.1296, 0.2681, 0.3441], ["Se", "2a", 0, 0, 0]], "relaxed_in": "r²SCAN", "starting_structure": "a calculated one from the Materials Project"}, "values": {"conductivity_W_per_m_K": 1.5, "conductivity_by_axis_W_per_m_K": {"a": 1.6, "b": 1.6, "c": 1.3}, "isotopically_pure_conductivity_W_per_m_K": 1.5, "conductivity_in_100_nm_grains_W_per_m_K": 1.3, "conductivity_by_axis_within_one_100_nm_grain_W_per_m_K": {"a": 1.4, "b": 1.4, "c": 1.0}, "frequency_below_which_heat_is_carried_in_100_nm_grains_cm-1": {"50%": 48, "90%": 121}, "percent_of_heat_by_the_lowest_three_branches_in_100_nm_grains": 63, "lattice_thermal_diffusivity_mm2_per_s": 0.6, "isochoric_heat_capacity_MJ_per_m3_K": 2.52, "heat_carriers": {"median_free_path_nm": 11, "median_speed_km_per_s": 1.7, "median_lifetime_ps": 5.5, "percent_of_heat_capacity_that_carries_half_the_heat": 0.8}, "frequency_below_which_heat_is_carried_cm-1": {"50%": 41, "90%": 115}, "percent_of_heat_by_frequency_cm-1": {"0 to 20": 12, "20 to 40": 37, "40 to 60": 21, "60 to 80": 8, "80 to 100": 9, "100 to 120": 5, "120 to 140": 5, "over 140": 3}, "percent_of_heat_by_branch": {"1": 20, "2": 20, "3": 30, "4": 1, "5": 3, "6": 3, "7 to 30": 23}, "modes_that_carry_the_most_heat": [{"branch": 3, "at": "q = (1/11, 0, 0)", "equivalent_wavevectors": 4, "frequency_cm-1": 25, "speed_km_per_s": 4.3, "lifetime_ps": 24, "percent_of_heat": 6.0}, {"branch": 3, "at": "q = (1/11, 0, 1/9)", "equivalent_wavevectors": 8, "frequency_cm-1": 37, "speed_km_per_s": 4.0, "lifetime_ps": 14, "percent_of_heat": 5.8}, {"branch": 3, "at": "q = (0, 0, 1/9)", "equivalent_wavevectors": 2, "frequency_cm-1": 27, "speed_km_per_s": 4.1, "lifetime_ps": 32, "percent_of_heat": 4.4}, {"branch": 3, "at": "q = (1/11, 1/11, 0)", "equivalent_wavevectors": 4, "frequency_cm-1": 35, "speed_km_per_s": 4.2, "lifetime_ps": 14, "percent_of_heat": 3.1}, {"branch": 3, "at": "q = (1/11, 1/11, 1/9)", "equivalent_wavevectors": 8, "frequency_cm-1": 44, "speed_km_per_s": 3.8, "lifetime_ps": 9.1, "percent_of_heat": 2.9}, {"branch": 2, "at": "q = (1/11, 0, 1/9)", "equivalent_wavevectors": 8, "frequency_cm-1": 17, "speed_km_per_s": 1.9, "lifetime_ps": 18, "percent_of_heat": 1.8}, {"branch": 1, "at": "q = (1/11, 0, 1/9)", "equivalent_wavevectors": 8, "frequency_cm-1": 15, "speed_km_per_s": 1.7, "lifetime_ps": 24, "percent_of_heat": 1.8}, {"branch": 1, "at": "q = (1/11, 0, 0)", "equivalent_wavevectors": 4, "frequency_cm-1": 11, "speed_km_per_s": 1.9, "lifetime_ps": 34, "percent_of_heat": 1.7}], "heat_capacity_weighted_anharmonic_linewidth_percent_of_frequency": 4.4, "cubic_forces_at_classical_thermal_displacements_percent_of_harmonic": 25, "four_phonon_percent_of_heat_carrying_phonons_scattering": 10, "tunnelling_percent_of_conductivity": 20}, "ground_state": {"method": "r²SCAN", "program": "dft", "energy_above_hull_meV_per_atom": 0, "magnetic_order": "none"}, "notes_on_the_results": {"notes": ["The conductivity would be 9% higher without four-phonon scattering, and unchanged in the relaxation-time approximation.", "Our own correction for the longest sound waves, which phono3py's mesh samples poorly, gives 10% of the conductivity.", "Tunnelling isn't calculated again for the mean values without four-phonon scattering, with one isotope of each element and in grains, but is held at 0.30 W/(m K).", "By the fitted force constants, the lowest optical mode at Γ is 64 cm⁻¹, with 98% of its kinetic energy on Pd; and the lowest mode of the waves that double the cell, at Z, is 41 cm⁻¹, moving the atoms mostly perpendicular to c, with 92% of its kinetic energy on Pd.", "At 300 K its phonons are strongly damped. Heat then also shifts their frequencies, which is left out, and can change the value by a third or more.", "A separate calculation of its harmonic spectrum, by frozen waves, found no imaginary mode at its own wavevectors."]}, "run_times": {"this_property": ["Drawing of randomly displaced supercells: 2 s on 4 vCPUs (AMD EPYC).", "r²SCAN single point, 132 runs: from 19 s (30 atoms, 40 k-points) to 1.7 min (50 atoms, 60 k-points) on 16 vCPUs (AMD EPYC), summing to 1.8 h.", "phono3py and FourPhonon, phonon Boltzmann transport with three-phonon scattering and randomly sampled four-phonon processes, after a fit of force constants to given forces (10 atoms, 1,089 three-phonon q-points): 3.5 min on 16 vCPUs (AMD EPYC).", "Together these used 30 vCPU-hours."]}}